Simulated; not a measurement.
{"material": "Pnma Co₂Si(101) on P-3m1 CaMg₂As₂(0001)", "family": "metals on semiconductors and insulators", "design": {"substrate": "CaMg2As2", "film": "Co2Si", "fit": 1}, "method": "One abrupt interface between two stoichiometric slabs in vacuum, at 0 K, with the film strained to the substrate. Indices are on the axes of each space group's standard setting. Each crystal was relaxed beforehand in r²SCAN+rVV10 in VASP. The learned potential PET-MAD ranked its faces and endings, and with D3 chose the arrangement, and but for magnetic metals and some other magnets set the film's thinning and inner displacements and each slab's far face, which DFT holds as they are. r²SCAN+rVV10 in our DFT code (PAW, 480 eV, dipole correction) relaxed up to 6 Å on each side of the interface, and the same atoms of each slab alone, for up to three pairs of endings. The values are those of the pair with the highest work of separation less the cost of its two cuts, which is the potential's less what the bare slabs gain in DFT. Band edges are those of the unstrained bulk crystals in HSE06, plus any spin–orbit shift from r²SCAN in VASP, lined up by the atoms' potentials in each slab's middle, and followed to the interface along any field there.", "check_against_measurements": {"summary": "The barriers were compared with published measurements on 249 pairs, whatever face was measured and with a pair's two barriers related by its measured gap, and were 0.45 eV off for electrons and 0.53 for holes (root mean square), with the largest misses on wide gaps. Their differences between two substrates under one metal beat predicting none, though for electrons only narrowly without the gaps of over 5 eV, but those between two metals on one substrate didn't: they were 0.44 eV off against 0.38, though 70% of those measured at 0.2 eV or more had the right sign. The works were compared with those of 62 pairs, mostly from liquid drops on ceramics or glass and then raised by 28% (the median by which the solid metals' calculated surface energies exceed their liquids' measured surface tensions), and were 0.76 J/m² too high on average, most of all on nitrides, SiC and diamond, and their differences were worse than predicting none (1.04 against 0.54 J/m²). The dipole is unchecked. Where two metals' barriers were calculated to differ by 0.65 eV or more, the measured difference was typically a third of that, so a ranking of metals is the calculation's, and may not hold in real contacts. The 25 electron barriers that were calculated at 0.6 eV or less, with 1.5 eV or more for holes, were 0.5 eV too low on average. About a fifth of the library was added after this comparison: most of its magnets, ordered alloys and semimetals, every crystal of over 24 atoms, and those with Pr, Nd or a noble gas. Eleven electron barriers with those metals, seven of them Cr's, were then 0.77 eV off, or 0.43 without Cr on BN, which was 2.2 eV too low. Three more were stopped unfinished.", "properties": {"electron barrier": {"bar": "missed, with an error in a change of substrate of 0.63 eV, against a bar of 0.40 and 1.31 for predicting no change", "least_change_taken_as_resolved": "0.65 eV"}, "hole barrier": {"bar": "missed, with an error in a change of substrate of 0.80 eV, against a bar of 0.40 and 1.71 for predicting no change", "least_change_taken_as_resolved": "0.8 eV"}}, "failed": {"a barrier's change between two metals on one substrate": "an error of 0.44 eV, against a bar of 0.40 and 0.38 for predicting no change", "work of separation": "an error in a change of 1.04 J/m², against a bar of 0.45 and 0.54 for predicting no change"}}, "known_limit": "Against measurements of liquid metals on crystals with a gap, this method's works of separation did worse than predicting no change. They are those of ideal, clean faces, and can be many times the measured ones, above all on diamond, SiC and nitrides.", "warnings": ["Co₂Si is taken to have no magnetic order, and so has no spin here, whether or not r²SCAN would give it a moment.", "Nothing tests how far the two crystals would react in time, or whether this interface could be grown. Other faces, endings or oxygen contents can give very different values."], "substrate": {"formula": "CaMg2As2", "space_group": "P-3m1", "lattice_lengths_A": [4.335, 4.335, 7.099], "face": "(0001)", "cells_in_the_ending": 1, "outer_planes_before_relaxing": "Mg, As at 0.8 Å, Ca at 2.6 Å", "on_the_relaxed_bare_face": "each element's outermost atom lies at a depth of 0.0 Å for Mg, 0.6 Å for As and 2.5 Å for Ca", "hse06_gap_eV": 1.84, "r2scan_rvv10_gap_without_spin_orbit_coupling_eV": 1.64, "spin_orbit_coupling_included": true, "bare_ionisation_energy_eV": 3.96, "bare_electron_affinity_eV": 2.11}, "film": {"formula": "Co2Si", "space_group": "Pnma", "lattice_lengths_A": [4.798, 3.659, 6.982], "face": "(101)", "cells_in_the_ending": 1, "outer_planes_before_relaxing": "Co, Co₂Si at 0.5 Å, Co at 0.9 Å, Si at 1.2 Å", "on_the_relaxed_bare_face": "each element's outermost atom lies at a depth of 0.0 Å for Co and 0.1 Å for Si", "note": "The lattice lengths are the unstrained crystal's, and the bare levels the strained film's.", "bare_work_function_eV": 4.95}, "fit": "2 cells of Co₂Si(101) on 4 of CaMg₂As₂(0001), with [010] along [1-100], in 65.1 Å² and 132 atoms; the film is strained by +2.6% and +2.4% in the plane and −1.9% along its normal", "values": {"electron_barrier_eV": 0.54, "hole_barrier_eV": 1.31, "work_of_separation_J_per_m2": 1.88, "shortest_distance_across_A": 2.34, "interface_dipole_eV": 2.3}, "standard_errors": {}, "definitions": {"electron_barrier_eV": "The substrate's conduction edge less the Fermi level.", "hole_barrier_eV": "The Fermi level less the substrate's valence edge.", "work_of_separation_J_per_m2": "The energy to part the interface into two relaxed slabs, with the film still strained.", "shortest_distance_across_A": "The shortest distance between an atom of the substrate and one of the film.", "interface_dipole_eV": "How far joining raises the film's levels against the substrate's, from where a common vacuum level puts them."}, "search": ["the learned potential PET-MAD, with D3's dispersion, relaxed 30 placings of 3 pairs of endings, and has a work of separation of 2.08 J/m² for this one", "CaMg₂As₂ ends, before relaxing and in one cell of its face, in Mg, As at 0.8 Å, Ca at 2.6 Å", "Co₂Si ends, before relaxing and in one cell of its face, in Co, Co₂Si at 0.5 Å, Co at 0.9 Å, Si at 1.2 Å"], "other_endings": ["in the same DFT with Co₂Si ending in Si, Co at 0.3 Å, Co₂Si at 0.7 Å, Co at 1.2 Å, which ranks 0.08 J/m² behind: electron barrier 0.86 eV, hole barrier 0.98 eV, dipole +1.85 eV and work of separation 1.76 J/m², with a bare work function of 4.83 eV for Co₂Si and Co–Mg nearest across (its joined cell's furthest atom, of Co, moved 0.50 Å)", "in the same DFT with Co₂Si ending in Co₂Si, Co at 0.5 Å, Si at 0.8 Å, Si at 1.6 Å, which ranks 0.36 J/m² behind: electron barrier 0.77 eV, hole barrier 1.07 eV, dipole +1.83 eV and work of separation 1.71 J/m², with a bare work function of 4.71 eV for Co₂Si and Co–Mg nearest across (its joined cell's furthest atom, of Mg, moved 0.51 Å)"], "bonding": "shortest distance across 2.34 Å (Co–As, the film's atom first); contacts within 1.17 times their covalent radii and 0.7 Å of both atoms' shortest: Co–As 10.8 per nm² at 2.34–2.73 Å, Co–Mg 16.9 per nm² at 2.40–3.11 Å, Si–Mg 4.6 per nm² at 2.57–2.68 Å", "structure": {"cell_A": [[0.0, 7.509, 0.0], [-8.671, 0.0, 0.0], [0.0, 0.0, 44.8]], "symbols": "Mg As Ca As Mg Mg As Ca As Mg Mg As Ca As Mg Mg As Ca As Mg Mg As Ca As Mg Mg As Ca As Mg Mg As Ca As Mg Mg As Ca As Mg Mg As Ca As Mg Mg As Ca As Mg Mg As Ca As Mg Mg As Ca As Mg Co Si Co Co Co Si Si Co Co Co Si Co Co Si Co Co Co Si Si Co Co Co Si Co Co Si Co Co Co Si Si Co Co Co Si Co Co Si Co Co Co Si Si Co Co Co Si Co Co Si Co Co Co Si Si Co Co Co Si Co Co Si Co Co Co Si Si Co Co Co Si Co", "substrate_atoms": 60, "positions_from_the_learned_potential_A": [[-2.17, 1.26, 6.83], [-4.34, 2.51, 7.45], [-4.33, 0.0, 9.29], [-2.17, 1.25, 11.03], [-4.34, 2.5, 11.85], [-2.17, 1.25, 13.75], [-4.34, 2.5, 14.57], [-4.34, -0.0, 16.35], [-2.17, 1.25, 18.13], [-4.34, 2.5, 18.95], [-2.17, 1.25, 20.85], [-4.35, 2.48, 21.71], [-4.28, 7.43, 23.47], [-2.19, 1.2, 25.31], [-4.39, 2.53, 25.88], [-4.34, 5.01, 6.83], [-6.5, 6.26, 7.45], [-6.5, 3.76, 9.29], [-4.34, 5.01, 11.03], [-6.5, 6.26, 11.85], [-4.34, 5.01, 13.75], [-6.5, 6.26, 14.57], [-6.5, 3.75, 16.35], [-4.34, 5.01, 18.13], [-6.5, 6.26, 18.95], [-4.34, 5.01, 20.85], [-6.5, 6.29, 21.69], [-6.49, 3.82, 23.31], [-4.26, 4.98, 25.14], [-6.48, 5.68, 26.06], [-6.51, 1.26, 6.83], [-0.0, 2.51, 7.45], [-8.67, 0.0, 9.29], [-6.5, 1.25, 11.03], [0.0, 2.5, 11.85], [-6.5, 1.25, 13.75], [0.0, 2.5, 14.57], [0.0, 0.0, 16.35], [-6.5, 1.25, 18.13], [0.0, 2.5, 18.95], [-6.5, 1.25, 20.85], [-8.66, 2.49, 21.7], [-0.03, 0.04, 23.48], [-6.58, 1.08, 26.19], [-0.3, 2.81, 26.0], [-0.0, 5.01, 6.83], [-2.17, 6.26, 7.45], [-2.16, 3.76, 9.29], [-8.67, 5.01, 11.03], [-2.17, 6.26, 11.85], [0.0, 5.01, 13.75], [-2.17, 6.26, 14.57], [-2.17, 3.75, 16.35], [0.0, 5.01, 18.13], [-2.17, 6.26, 18.95], [0.0, 5.01, 20.85], [-2.17, 6.26, 21.68], [-2.2, 3.73, 23.38], [-8.66, 5.04, 24.94], [-1.98, 6.19, 26.1], [-2.02, 6.88, 37.97], [-6.7, 1.25, 37.78], [-5.41, 6.89, 37.66], [-3.41, 1.25, 37.62], [-8.05, 6.89, 37.45], [-0.91, 1.25, 37.32], [-3.55, 6.89, 36.31], [-5.22, 1.25, 35.99], [-1.14, 6.88, 35.76], [-7.94, 1.26, 35.71], [-6.58, 6.89, 35.57], [-2.84, 1.25, 35.19], [-4.6, 6.88, 34.34], [-0.85, 1.25, 34.04], [-8.17, 6.89, 33.89], [-6.3, 1.25, 33.84], [-2.16, 6.88, 33.57], [-3.98, 1.25, 33.22], [-6.3, 6.89, 32.49], [-8.08, 1.24, 32.14], [-3.97, 6.88, 31.91], [-2.1, 1.26, 31.87], [-0.74, 6.89, 31.71], [-5.66, 1.26, 31.35], [-7.42, 6.84, 30.5], [-3.66, 1.27, 30.16], [-2.33, 6.91, 30.03], [-0.52, 1.23, 29.99], [-5.04, 6.83, 29.79], [-6.88, 1.29, 29.44], [-0.51, 6.84, 28.6], [-2.24, 1.19, 28.0], [-6.7, 6.99, 28.06], [-4.93, 1.29, 28.13], [-3.66, 6.89, 28.09], [-8.4, 1.17, 27.67], [-2.02, 3.13, 37.97], [-6.7, 5.01, 37.78], [-5.41, 3.13, 37.66], [-3.41, 5.01, 37.62], [-8.05, 3.13, 37.45], [-0.91, 5.01, 37.32], [-3.55, 3.13, 36.31], [-5.22, 5.01, 35.99], [-1.14, 3.13, 35.76], [-7.94, 5.01, 35.71], [-6.58, 3.13, 35.57], [-2.84, 5.01, 35.19], [-4.6, 3.13, 34.34], [-0.85, 5.01, 34.04], [-8.17, 3.13, 33.89], [-6.3, 5.01, 33.84], [-2.16, 3.13, 33.57], [-3.98, 5.01, 33.22], [-6.3, 3.13, 32.5], [-8.1, 5.02, 32.18], [-3.97, 3.13, 31.89], [-2.08, 5.0, 31.85], [-0.7, 3.12, 31.75], [-5.73, 5.01, 31.33], [-7.43, 3.19, 30.5], [-3.69, 5.0, 30.23], [-2.26, 3.11, 30.07], [-0.4, 5.01, 29.99], [-5.06, 3.19, 29.74], [-6.72, 4.99, 29.15], [-0.43, 3.12, 28.64], [-2.2, 5.04, 28.41], [-6.73, 3.04, 27.92], [-4.71, 4.93, 27.81], [-3.46, 3.11, 28.21], [-8.53, 5.0, 27.52]], "relaxed_positions_A": [[-2.17, 1.26, 6.83], [-4.34, 2.51, 7.45], [-4.33, 0.0, 9.29], [-2.17, 1.25, 11.03], [-4.34, 2.5, 11.85], [-2.17, 1.25, 13.75], [-4.34, 2.5, 14.57], [-4.34, 0.0, 16.35], [-2.17, 1.25, 18.13], [-4.34, 2.5, 18.95], [-2.17, 1.25, 20.85], [-4.35, 2.48, 21.69], [-4.29, 7.42, 23.48], [-2.23, 1.17, 25.32], [-4.41, 2.51, 25.92], [-4.34, 5.01, 6.83], [-6.5, 6.26, 7.45], [-6.5, 3.76, 9.29], [-4.34, 5.01, 11.03], [-6.5, 6.26, 11.85], [-4.34, 5.01, 13.75], [-6.5, 6.26, 14.57], [-6.5, 3.75, 16.35], [-4.34, 5.01, 18.13], [-6.5, 6.26, 18.95], [-4.34, 5.01, 20.85], [-6.5, 6.28, 21.67], [-6.5, 3.82, 23.33], [-4.3, 4.95, 25.1], [-6.49, 5.72, 26.07], [-6.51, 1.26, 6.83], [-0.0, 2.51, 7.45], [-8.67, 0.0, 9.29], [-6.5, 1.25, 11.03], [0.0, 2.5, 11.85], [-6.5, 1.25, 13.75], [0.0, 2.5, 14.57], [0.0, 0.0, 16.35], [-6.5, 1.25, 18.13], [0.0, 2.5, 18.95], [-6.5, 1.25, 20.85], [-8.66, 2.49, 21.68], [-0.03, 0.03, 23.53], [-6.61, 1.08, 26.19], [-0.33, 2.78, 26.03], [-0.0, 5.01, 6.83], [-2.17, 6.26, 7.45], [-2.16, 3.76, 9.29], [-8.67, 5.01, 11.03], [-2.17, 6.26, 11.85], [0.0, 5.01, 13.75], [-2.17, 6.26, 14.57], [-2.17, 3.75, 16.35], [0.0, 5.01, 18.13], [-2.17, 6.26, 18.95], [0.0, 5.01, 20.85], [-2.16, 6.26, 21.66], [-2.2, 3.71, 23.41], [-8.65, 5.01, 24.96], [-2.03, 6.1, 26.1], [-2.02, 6.9, 37.99], [-6.71, 1.27, 37.8], [-5.41, 6.9, 37.68], [-3.42, 1.27, 37.65], [-8.05, 6.9, 37.48], [-0.91, 1.27, 37.34], [-3.55, 6.9, 36.34], [-5.22, 1.27, 36.01], [-1.14, 6.9, 35.78], [-7.95, 1.27, 35.73], [-6.58, 6.9, 35.59], [-2.84, 1.27, 35.21], [-4.6, 6.9, 34.36], [-0.85, 1.27, 34.06], [-8.17, 6.9, 33.92], [-6.31, 1.27, 33.87], [-2.17, 6.9, 33.59], [-3.98, 1.27, 33.24], [-6.31, 6.9, 32.5], [-8.08, 1.26, 32.17], [-3.96, 6.89, 31.92], [-2.09, 1.27, 31.89], [-0.73, 6.9, 31.72], [-5.63, 1.27, 31.37], [-7.43, 6.85, 30.51], [-3.64, 1.29, 30.16], [-2.32, 6.94, 30.07], [-0.51, 1.25, 30.01], [-5.03, 6.85, 29.79], [-6.87, 1.31, 29.48], [-0.51, 6.85, 28.61], [-2.23, 1.21, 28.0], [-6.68, 7.03, 28.08], [-4.91, 1.29, 28.17], [-3.62, 6.89, 28.11], [-8.36, 1.19, 27.73], [-2.02, 3.15, 37.99], [-6.71, 5.03, 37.8], [-5.41, 3.15, 37.68], [-3.42, 5.03, 37.65], [-8.05, 3.15, 37.48], [-0.91, 5.02, 37.34], [-3.55, 3.15, 36.34], [-5.22, 5.03, 36.01], [-1.14, 3.15, 35.78], [-7.95, 5.03, 35.73], [-6.58, 3.15, 35.59], [-2.84, 5.02, 35.21], [-4.6, 3.15, 34.36], [-0.85, 5.03, 34.06], [-8.17, 3.15, 33.92], [-6.31, 5.03, 33.87], [-2.17, 3.14, 33.59], [-3.98, 5.02, 33.24], [-6.31, 3.15, 32.5], [-8.09, 5.03, 32.2], [-3.96, 3.16, 31.9], [-2.07, 5.02, 31.89], [-0.7, 3.14, 31.76], [-5.71, 5.02, 31.34], [-7.43, 3.22, 30.5], [-3.67, 5.02, 30.25], [-2.25, 3.13, 30.11], [-0.41, 5.02, 30.0], [-5.05, 3.21, 29.73], [-6.71, 5.01, 29.14], [-0.44, 3.15, 28.64], [-2.19, 5.06, 28.44], [-6.71, 3.04, 27.95], [-4.71, 4.93, 27.8], [-3.41, 3.15, 28.19], [-8.51, 5.01, 27.53]], "largest_force_eV_per_A": 0.03}, "notes_on_the_results": {"warnings": ["Co₂Si relaxed to a volume 6% under that of the measured structure from which it started."]}, "run_times": ["structure search with the learned potential PET-MAD and D3 (132 atoms): 202 s on 16 vCPUs (AMD EPYC).", "r²SCAN+rVV10 potentials and edges of a bulk crystal in our DFT code (5 atoms): 8 s on 16 vCPUs (AMD EPYC).", "HSE06 band edges of a bulk crystal in our DFT code (5 atoms): 8 s on 16 vCPUs (AMD EPYC).", "r²SCAN+rVV10 relaxation of a slab in our DFT code, 7 runs (60 to 132 atoms): 26 to 292 s each on 16 vCPUs (AMD EPYC).", "r²SCAN+rVV10 single point of a slab in our DFT code, 7 runs (60 to 132 atoms): 63 to 327 s each on 16 vCPUs (AMD EPYC, Intel Xeon)."]}